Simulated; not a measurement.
{"formula": "Ru2ZrSn", "space_group": "P4/mmm", "property": "orbital make-up of the electronic states", "method": {"name": "r²SCAN, with Löwdin's projections of the states", "program": "our DFT code", "known_error": "In our tests on 61 crystals, our DFT code and VASP agreed within 0.05 eV on a centre and 1 point on a share nine times in ten, but another choice of orbitals often changes a share by 10 to 60% of itself, and typically moves a centre by 0.1 eV, or by 0.3 for an early metal's d and 0.7 for a metal's p."}, "notes": ["Our DFT code projects the states on free atoms' orbitals, made orthogonal by Löwdin's method, and our own script averages over energy, so counts and shares are approximate.", "A shell's centre is the mean energy of the middle 80% of its filled states, over all its element's atoms, and its marks are the means around their 10% and 90% points. Its count includes its share of the bonds, so a formally empty shell has one too.", "Energies are from the Fermi level, and states are counted down to −12 eV, or −17 for Zr 4d, Sn 5s and Sn 5p. A shell may have gaps between its marks, so its centre is a mean and needn't be a level. Weight in a distant band can pull a mark far out, and the centre too.", "Densities of states are of both spins, and are converged to about 5%, except beside narrow peaks and in dips. Those at the Fermi level are averaged over about 0.1 eV, so beside a steep edge they take in its tail.", "The rest of the states lies in shells that aren't named, such as most elements' outer s, or in no orbital, as between the atoms. Most metals' empty p shells aren't projected on, so their neighbours' counts and shares take in part of that weight.", "These states are calculated without spin–orbit coupling, which would split Sn 5p."], "structure": {"cell": {"a": 4.481, "c": 3.317}, "sites": [["Ru", "2e", 0, 0.5, 0.5], ["Zr", "1a", 0, 0, 0], ["Sn", "1c", 0.5, 0.5, 0]], "relaxed_in": "r²SCAN", "starting_structure": "a calculated one from the Open Quantum Materials Database"}, "values": {"filled_shells": {"Ru 4d": {"electrons_per_atom": 7.5, "centre_eV": -2.78, "lower_mark_eV": -4.7, "upper_mark_eV": -1.3}, "Zr 4d": {"electrons_per_atom": 2.9, "centre_eV": -3.33, "lower_mark_eV": -5.6, "upper_mark_eV": -1.3}, "Sn 5s": {"electrons_per_atom": 1.2, "centre_eV": -9.12, "lower_mark_eV": -10.3, "upper_mark_eV": -6.0}, "Sn 5p": {"electrons_per_atom": 2.7, "centre_eV": -4.35, "lower_mark_eV": -6.3, "upper_mark_eV": -2.0}}, "states_at_the_fermi_level_per_eV_per_atom": 0.095, "mean_states_per_eV_per_atom_in_ranges_from_the_fermi_level": {"−1.5 to 0 eV": 0.52, "−0.3 to 0 eV": 0.035, "0 to 0.3 eV": 0.24, "0 to 1.5 eV": 0.68}, "shares_at_the_fermi_level_percent": {"Ru 4d": 87, "Zr 4d": 4, "Sn 5p": 4, "Sn 5s": 1, "the rest": 4}, "states_at_the_fermi_level_per_eV_per_atom_of_its_element": {"Ru 4d": 0.17, "Zr 4d": 0.015, "Sn 5s": 0.004, "Sn 5p": 0.015}}, "ground_state": {"method": "r²SCAN", "program": "our DFT code", "energy_above_hull_meV_per_atom": 73, "magnetic_order": "none"}, "notes_on_the_results": {"notes": ["Within 1.5 eV of the Fermi level the density of states, per eV and atom and averaged over about 0.1 eV, is highest (1.33) at the lower end of that range. Within 1.5 eV of the Fermi level it is lowest (0.031) at −0.15 eV.", "The remaining notes are on the crystal's structure and ground state.", "The crystal lies 73 meV per atom above another structure of this formula, one from the Materials Project in space group Fm-3m."]}, "run_times": {"this_property": ["Our DFT code, r²SCAN single point with density of states (4 atoms, 704 k-points, 4,500-point k-mesh for the density of states): 19 s on 4 vCPUs (AMD EPYC)."]}}